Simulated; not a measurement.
{"formula": "InAlP2", "space_group": "P-4m2", "property": "a dopant's or impurity's charge states, levels and formation energy", "of": {"defect": "interstitial Co"}, "series": ["Guests between the atoms in InAlP2 (P-4m2)", "Co between the atoms in different crystals"], "results": {"r²SCAN": {"method": {"name": "r²SCAN supercell at one k-point, searched from several starting structures in PBEsol, corrected for its size, and set against HSE06's band edges, with the energies of the states that are stable or nearly so from a larger supercell of 96 atoms", "program": "VASP 6.6.1 for the supercells and the alignment of the band edges, and our DFT code for the host's permittivities, gap in HSE06 and competing phases, with our own scripts for the search, the relaxations and the size correction", "known_error": "As it's run here, against 10 measured levels of interstitials (all in Si or Ge), this method was 0.08 eV off on average, or 7% of the gap (18% at worst), where guessing mid-gap is 27% off. Any that it didn't find in the gap (2) count as at its edge. That passed our mark. The tests of the method as it's run here weren't blind: the calculation, and our rules for which values count, were refined after results on those cases had been seen, though nothing was fitted to them. Formation energies were checked only for 8 interstitial 3d metals in Si, and were 0.43 eV (16%) from measured ones on average, and mostly too low.", "formation_energies": "They are VASP's, all lowered by 0.02 eV, which is our DFT code's difference from it on single points at a charge of +1, each with its own elements. That is because VASP's PAW files here are lighter."}, "values": {"host_band_gap_in_HSE06_eV": 2.27, "stable_charges": [2, 1, 0, -1], "transition_levels": [{"charges": "+2/+1", "above_valence_band_eV": 0.34, "below_conduction_band_eV": 1.93}, {"charges": "+1/0", "above_valence_band_eV": 1.53, "below_conduction_band_eV": 0.73}, {"charges": "0/-1", "above_valence_band_eV": 1.88, "below_conduction_band_eV": 0.39}], "formation_energy_with_fermi_level_at_valence_band_top_eV": {"+3": 1.44, "+2": 0.55, "+1": 0.89, "0": 2.42, "-1": 4.3}, "formation_energy_with_fermi_level_in_mid_gap_eV": 2.02, "growth_for_these_energies": {"favours_the_defect": "most", "chemical_potentials_from_elements_at_0_K_eV": {"Co": -0.34}, "in_equilibrium_with": ["the phases into which the crystal would decompose, in its place", "solid Co₂P (structure by analogy)", "solid CoAl from the Materials Project", "solid AlP from the Materials Project"]}, "unpaired_electrons": {"+2": 3, "+1": 2, "0": 1, "-1": 0}, "capture_of_a_carrier": {"charge_before": 0, "captures": "hole", "zero_phonon_line_eV": 1.53, "relaxation_energy_eV": 0.23, "mean_phonon_energy_meV": 31, "huang_rhys_factor": 7.4, "classical_barrier_to_nonradiative_capture_eV": 1.87, "emission_peak_if_radiative_eV": 1.3, "emission_width_at_300_K_eV": 0.27}}, "bader_charges": {"method": "Bader's partition of r²SCAN's density in our DFT code, on VASP's structures and spins, in units of e. They are usually much smaller than formal charges.", "by_the_cell's_charge": {"+2": {"guest": 0.57, "nearest_neighbours": [{"element": "P", "count": 4, "mean_charge": -1.56, "in_the_perfect_crystal": -1.58}]}, "+1": {"guest": 0.34, "nearest_neighbours": [{"element": "In", "count": 1, "mean_charge": 0.96, "in_the_perfect_crystal": 0.97}, {"element": "Al", "count": 2, "mean_charge": 2.21, "in_the_perfect_crystal": 2.2}, {"element": "P", "count": 4, "mean_charge": -1.6, "in_the_perfect_crystal": -1.58}]}, "0": {"guest": -0.01, "nearest_neighbours": [{"element": "In", "count": 1, "mean_charge": 0.93, "in_the_perfect_crystal": 0.97}, {"element": "Al", "count": 2, "mean_charge": 2.21, "in_the_perfect_crystal": 2.2}, {"element": "P", "count": 3, "mean_charge": -1.59, "in_the_perfect_crystal": -1.58}]}, "−1": {"guest": -0.26, "nearest_neighbours": [{"element": "In", "count": 1, "mean_charge": 0.87, "in_the_perfect_crystal": 0.97}, {"element": "Al", "count": 2, "mean_charge": 2.2, "in_the_perfect_crystal": 2.2}, {"element": "P", "count": 3, "mean_charge": -1.61, "in_the_perfect_crystal": -1.58}]}}}, "second_code": {"method": "Our DFT code repeated the stable states in r²SCAN as single points on VASP's structures and spins, with its own PAW files and its own energies of the elements. It then searched each for a lower electronic state, with the spin free and the atoms held. The structures, the band edges, any change in a larger supercell and any hydrogen-like estimate are taken from the first calculation, so those aren't checked.", "levels_above_valence_band": {"(+2/+1)": {"VASP_eV": 0.34, "dft_eV": 0.33, "difference_as_percent_of_the_gap": -0.1}, "(+1/0)": {"VASP_eV": 1.53, "dft_eV": 1.56, "difference_as_percent_of_the_gap": 1.1}, "(0/−1)": {"VASP_eV": 1.88, "dft_eV": 1.91, "difference_as_percent_of_the_gap": 1.1}}, "formation_energy_from_the_elements_in_mid_gap": {"VASP_eV": 1.7, "dft_eV": 1.68, "difference_as_percent": -1.1}, "search_by_charge": {"+2": "It found no state more than 0.05 eV lower.", "+1": "It found no state more than 0.05 eV lower.", "0": "It found no state more than 0.05 eV lower.", "−1": "It found no state more than 0.05 eV lower."}}, "g0w0": {"method": "Our DFT code ran G₀W₀ from r²SCAN, without spin–orbit coupling, on the host's own cell, with a k-mesh of 4×4×3, and on the defect's closed shells, with the supercell's 48 sites and one k-point. A closed shell's quasiparticle gives the level with the atoms held, and our own code corrects that for the cell's size, taking its charge as a point. VASP's energy of the relaxation that follows is added where an electron leaves, and subtracted where one arrives. A level that takes several electrons at once is the mean of its steps. These levels weren't converged in the cell's size or checked against measurements, and a d or f level can depend strongly on the functional from which G₀W₀ starts.", "host's_gap_eV": 2.49, "levels": {"(0/−1)": {"r²SCAN's_level_as_percent_of_HSE06's_gap": 83, "doubt": "Our DFT code warned of this quasiparticle, or it mixes several of r²SCAN's orbitals.", "G₀W₀'s_level_above_its_valence_band_eV": 2.06, "as_percent_of_its_gap": 83, "steps": [{"from_charge": -1, "to_charge": 0, "G₀W₀'s_level_with_the_atoms_held_eV": 1.98, "r²SCAN's_relaxation_energy_eV": 0.12, "change_in_a_larger_supercell_eV": -0.04}]}}}}, "HSE06": {"method": {"name": "HSE06 supercell at one k-point, with the atoms relaxed from where r²SCAN left them after a search in PBEsol, and corrected for its size, with r²SCAN's changes of energy in a larger supercell of 96 atoms", "program": "Our DFT code, after the semilocal runs in VASP 6.6.1, with our own scripts for the search, the relaxations and the size correction", "known_error": "As it's run here, against 9 measured levels of interstitials (all in Si or Ge), this method was 0.13 eV off on average, or 12% of the gap (28% at worst), where guessing mid-gap is 26% off. Any that it didn't find in the gap (2) count as at its edge. That missed our pass mark, since it lacked over a fifth of the levels. It gave no value for 1 more. The tests of the method as it's run here weren't blind: the calculation, and our rules for which values count, were refined after results on those cases had been seen, though nothing was fitted to them."}, "values": {"host_band_gap_eV": 2.27, "stable_charges": [2, 1, 0], "transition_levels": [{"charges": "+2/+1", "above_valence_band_eV": 0.34, "below_conduction_band_eV": 1.92}, {"charges": "+1/0", "above_valence_band_eV": 1.9, "below_conduction_band_eV": 0.37}], "capture_of_a_carrier": {"charge_before": 0, "captures": "hole", "zero_phonon_line_eV": 1.9, "relaxation_energy_eV": 0.29, "mean_phonon_energy_meV": 30, "huang_rhys_factor": 9.5, "classical_barrier_to_nonradiative_capture_eV": 2.25, "emission_peak_if_radiative_eV": 1.61, "emission_width_at_300_K_eV": 0.3}}}, "DD-RSH-CAM": {"method": {"name": "DD-RSH-CAM supercell at one k-point, with the atoms relaxed from where r²SCAN left them after a search in PBEsol, and also from where the other hybrid did, and corrected for its size, with r²SCAN's changes of energy in a larger supercell of 96 atoms", "program": "Our DFT code, after the semilocal runs in VASP 6.6.1, with our own scripts for the search, the relaxations and the size correction", "known_error": "As it's run here, against 9 measured levels of interstitials (all in Si or Ge), this method was 0.23 eV off on average, or 20% of the gap (54% at worst), and mostly too high, where guessing mid-gap is 26% off. Any that it didn't find in the gap (2) count as at its edge. That missed our pass mark, since it lacked over a fifth of the levels. It gave no value for 1 more. The tests of the method as it's run here weren't blind: the calculation, and our rules for which values count, were refined after results on those cases had been seen, though nothing was fitted to them."}, "values": {"stable_charges": null, "transition_levels": null}}}, "agreement": "The functionals r²SCAN and HSE06 agree that this defect can turn positive (a donor level), but not on whether it can also turn negative (an acceptor level): in r²SCAN it is stable at a charge of +2, +1, 0 and −1; in HSE06 at +2, +1 and 0. A level counts here however deep it is, and needn't dope the crystal. The defect has no settled list of charges in DD-RSH-CAM. Of the levels that can be compared, (+1/0) differs most: r²SCAN and HSE06 put it 67% and 84% of the way up their gaps, and differ by 17% of the gap. Levels that aren't settled in DD-RSH-CAM are left out of this comparison, and may differ more. These results aren't independent: the hybrids start from r²SCAN's structures and spins, or from each other's, and try no other charge, and r²SCAN takes HSE06's band edges.", "formation_energy_from_the_elements_in_mid_gap": {"about": "The guest comes from its element at 0 K, and any atom that it replaces returns to its own, so no compound limits their chemical potentials. The Fermi level is in the middle of HSE06's gap, and each method has its own lowest charge there. The elements have r²SCAN's structures and magnetic orders in each method, but for weak moments and moves worth under 0.05 eV, and any change that r²SCAN found in a larger supercell is added in each. Unless it's noted otherwise, the r²SCAN and rev-vdW-DF2 values are VASP's, shifted by our DFT code's difference from it on single points in r²SCAN. The HSE06 value comes from the same code and supercells as its levels, with no dispersion forces. The rev-vdW-DF2 value comes from single points in VASP on r²SCAN's structures and spins, at each charge within 0.5 eV of the lowest in r²SCAN. HSE06's and rev-vdW-DF2's formation energies haven't been checked against measurements. The charge in mid-gap is +1 in r²SCAN, +1 in HSE06, 0 in rev-vdW-DF2. HSE06's value rests on elemental Co, and a hybrid is poorly suited to a magnetic metal.", "r²SCAN": {"program": "VASP, shifted towards our DFT code", "charge": 1, "energy_eV": 1.68}, "HSE06": {"program": "our DFT code", "charge": 1, "energy_eV": 1.04, "by_charge_with_fermi_level_at_valence_band_top_eV": {"+2": -0.44, "+1": -0.09, "0": 1.81}}, "rev-vdW-DF2": {"program": "VASP, shifted towards our DFT code", "charge": 0, "energy_eV": 1.99}, "agreement": {"on_the_sign": "they agree", "spread_eV": 0.95, "spread_as_percent_of_the_mean_size": 61}}, "explaining_quantities": {"about": "These are for the first supercell, and the charges that came out stable, except those whose energy is only an estimate. Each functional relaxes from the last one's structure, and stops once it's predicted to gain under 8 meV more (16 in r²SCAN, after its first step), so distances may be a few hundredths of an Å off its own minimum, or still the last one's. One k-point can split bonds that should be equal, by as much as 6% for a soft centre in a narrow gap, and so a splitting of that size doesn't show a real distortion. A guest's move off its site may be false too. Orbitals are Kohn–Sham ones at the supercell's one k-point, which misses the band edges, and count from that functional's own valence-band top with no correction for the cell's charge, so they aren't transition levels. The nearest atoms needn't all be bonded.", "host_band_edges_on_r²SCAN's_structure_with_the_mean_potentials_aligned": {"r²SCAN": {"valence_band_top_eV": 0.0, "conduction_band_bottom_eV": 1.92}, "HSE06": {"valence_band_top_eV": -0.27, "conduction_band_bottom_eV": 2.0}}, "host_static_permittivity_in_r²SCAN_principal_values": [10.9, 10.9, 11.0], "r²SCAN": {"moments_and_shares": "within VASP's atomic spheres", "by_charge": {"+2": {"nearest_atoms_Å": {"P": [2.35, 2.35, 2.36, 2.37], "Al": [2.92, 2.92, 2.92, 2.93]}, "largest_move_of_a_host_atom_Å": 0.14, "the_cell's_moment_μB": 3, "moment_on_the_guest_μB": 2.1, "highest_filled_orbital": {"eV": -0.36, "percent_on_the_guest": 58}, "lowest_empty_orbital": {"eV": 0.74, "percent_on_the_guest": 73}}, "+1": {"nearest_atoms_Å": {"P": [2.31, 2.31, 2.36, 2.73], "Al": [2.68, 2.69], "In": [2.69]}, "largest_move_of_a_host_atom_Å": 0.11, "the_cell's_moment_μB": 2, "moment_on_the_guest_μB": 1.74, "highest_filled_orbital": {"eV": 0.06, "percent_on_the_guest": 67}, "lowest_empty_orbital": {"eV": 1.49, "percent_on_the_guest": 79}}, "0": {"nearest_atoms_Å": {"P": [2.26, 2.28, 2.28], "Al": [2.54, 2.56], "In": [2.58]}, "largest_move_of_a_host_atom_Å": 0.09, "the_cell's_moment_μB": 1, "moment_on_the_guest_μB": 1.04, "highest_filled_orbital": {"eV": 1.16, "percent_on_the_guest": 84}, "lowest_empty_orbital": {"eV": 1.83, "percent_on_the_guest": 81}}, "-1": {"no_atom_moved_in_this_functional": true, "nearest_atoms_Å": {"P": [2.23, 2.27, 2.27], "Al": [2.46, 2.49], "In": [2.52]}, "largest_move_of_a_host_atom_Å": 0.1, "the_cell's_moment_μB": 0, "highest_filled_orbital": {"eV": 1.25, "percent_on_the_guest": 79}, "lowest_empty_orbital": {"eV": 2.18, "percent_on_the_guest": 16}}}}, "HSE06": {"moments_and_shares": "Hirshfeld's and Voronoi's, in our DFT code", "by_charge": {"+2": {"nearest_atoms_Å": {"P": [2.37, 2.38, 2.38, 2.39], "Al": [2.92, 2.93, 2.93, 2.93]}, "largest_move_of_a_host_atom_Å": 0.15, "the_cell's_moment_μB": 3, "moment_on_the_guest_μB": 2.35, "highest_filled_orbital": {"eV": -0.48, "percent_on_the_guest": 1}, "lowest_empty_orbital": {"eV": 1.58, "percent_on_the_guest": 49}}, "+1": {"nearest_atoms_Å": {"P": [2.33, 2.34, 2.38, 2.73], "Al": [2.69, 2.7], "In": [2.7]}, "largest_move_of_a_host_atom_Å": 0.11, "the_cell's_moment_μB": 2, "moment_on_the_guest_μB": 1.83, "highest_filled_orbital": {"eV": -0.22, "percent_on_the_guest": 30}, "lowest_empty_orbital": {"eV": 2.34, "percent_on_the_guest": 14}}, "0": {"nearest_atoms_Å": {"P": [2.28, 2.29, 2.3], "Al": [2.54, 2.55], "In": [2.58]}, "largest_move_of_a_host_atom_Å": 0.09, "the_cell's_moment_μB": 1, "moment_on_the_guest_μB": 1.09, "highest_filled_orbital": {"eV": 0.91, "percent_on_the_guest": 57}, "lowest_empty_orbital": {"eV": 2.54, "percent_on_the_guest": 3}}}}, "DD-RSH-CAM": {"moments_and_shares": "Hirshfeld's and Voronoi's, in our DFT code", "by_charge": {"+2": {"is_settled": false, "nearest_atoms_Å": {"P": [2.41, 2.41, 2.42, 2.43], "Al": [2.92, 2.93, 2.93, 2.93], "In": [2.99, 3.0]}, "largest_move_of_a_host_atom_Å": 0.16, "the_cell's_moment_μB": 3, "moment_on_the_guest_μB": 2.68, "highest_filled_orbital": {"eV": -0.49, "percent_on_the_guest": 0}, "lowest_empty_orbital": {"eV": 2.29, "percent_on_the_guest": 16}}, "+1": {"is_settled": false, "nearest_atoms_Å": {"P": [2.35, 2.35, 2.4, 2.73], "Al": [2.7, 2.7], "In": [2.71]}, "largest_move_of_a_host_atom_Å": 0.12, "the_cell's_moment_μB": 2, "moment_on_the_guest_μB": 1.96, "highest_filled_orbital": {"eV": -0.35, "percent_on_the_guest": 18}, "lowest_empty_orbital": {"eV": 2.56, "percent_on_the_guest": 5}}, "0": {"is_settled": false, "nearest_atoms_Å": {"P": [2.39, 2.43, 2.46, 2.46], "Al": [2.81, 2.82, 2.93, 2.95], "In": [2.91, 2.94]}, "largest_move_of_a_host_atom_Å": 0.09, "the_cell's_moment_μB": 1, "moment_on_the_guest_μB": 1.89, "highest_filled_orbital": {"eV": 2.03, "percent_on_the_guest": 5}, "lowest_empty_orbital": {"eV": 2.61, "percent_on_the_guest": 3}}}}}, "structure": {"host": {"relaxed_in": "r²SCAN", "relaxed_by": "our DFT code", "cell": {"a": 4.016, "c": 5.694}, "sites": [["In", "1a", 0, 0, 0], ["Al", "1c", 0.5, 0.5, 0.5], ["P", "2g", 0, 0.5, 0.2724]], "starting_structure": "a calculated one, made by putting other elements into a structure from the Materials Project or the Crystallography Open Database and relaxing it with the learned potential PET-OMat"}, "defect_in_r²SCAN": {"supercell_vectors_Å": [[-4.016, -8.033, -5.694], [4.016, -8.033, 5.694], [-8.033, 4.016, 5.694]], "the_16_nearest_atoms_from_the_guest_by_charge_Å": {"+2": [["P", 0.01, 1.99, -1.25], ["P", 0.0, -1.99, -1.26], ["P", -1.99, 0.0, 1.28], ["P", 1.99, 0.0, 1.28], ["Al", 2.07, -2.06, 0.02], ["Al", -2.07, 2.07, 0.01], ["Al", -2.07, -2.06, 0.01], ["Al", 2.08, 2.07, 0.01], ["In", 0.0, 0.0, -2.97], ["In", 0.0, 0.0, 2.99], ["P", -4.03, -2.0, -1.29], ["P", -4.02, 2.01, -1.31], ["P", 4.04, -2.0, -1.29], ["P", -2.01, 4.03, 1.32], ["P", 1.99, -4.04, 1.31], ["P", 4.04, 2.02, -1.29]], "+1": [["P", -0.32, -2.06, -1.0], ["P", -0.31, 2.06, -1.0], ["P", 1.73, 0.0, 1.62], ["Al", 1.73, -2.03, 0.29], ["Al", 1.73, 2.04, 0.29], ["In", -0.3, 0.0, -2.68], ["P", -2.24, 0.0, 1.55], ["Al", -2.34, 2.05, 0.29], ["Al", -2.34, -2.05, 0.29], ["In", -0.27, 0.01, 3.22], ["P", 3.72, -2.0, -1.01], ["P", 3.71, 2.02, -1.01], ["P", 1.74, 0.0, -4.13], ["In", 3.73, 0.01, -2.55], ["P", 1.71, -4.03, 1.58], ["P", 1.71, 4.04, 1.59]], "0": [["P", 1.47, 0.01, 1.73], ["P", -0.53, 2.05, -0.85], ["P", -0.53, -2.05, -0.84], ["Al", 1.54, -1.99, 0.36], ["Al", 1.54, 2.01, 0.36], ["In", -0.49, -0.01, -2.53], ["P", -2.48, 0.01, 1.71], ["Al", -2.52, -2.01, 0.43], ["Al", -2.53, 2.03, 0.42], ["In", -0.5, 0.02, 3.33], ["P", 3.55, -2.0, -0.89], ["P", 3.54, 2.03, -0.89], ["In", 3.51, 0.01, -2.42], ["P", 1.54, 0.0, -4.02], ["P", 1.51, -4.0, 1.68], ["P", 1.5, 4.01, 1.69]], "-1": [["P", -2.0, -0.63, 0.75], ["P", 0.04, 1.4, -1.78], ["P", 2.03, -0.63, 0.78], ["Al", -1.95, 1.44, -0.45], ["Al", 2.0, 1.43, -0.43], ["In", 0.0, -0.55, 2.46], ["P", 0.04, -2.59, -1.78], ["Al", -1.98, -2.62, -0.49], ["Al", 2.03, -2.62, -0.48], ["In", 0.04, -0.58, -3.35], ["P", -2.0, 3.45, 0.84], ["P", 2.06, 3.44, 0.84], ["In", 0.03, 3.37, 2.35], ["P", 0.02, 1.45, 4.01], ["P", -3.95, 1.41, -1.76], ["P", 4.03, 1.41, -1.71]]}}}, "notes": {"on all the methods": ["Charges from +4 to −1 were calculated, in a supercell of 48 atoms whose images lie 10.6 Å apart. There, at one mean-value k-point, away from Γ, VASP relaxed 151 defect structures with PBEsol, and then, with r²SCAN, the best at each charge that the defect held. A relaxation stops, often at its first step in the second functional, once it is predicted to gain under 4 meV more in the first or 8 meV in the second (16 after its first step), and that gain is counted. One that runs out of steps may have up to 50 meV left. The size correction (after Kumagai and Oba) uses a static permittivity of 10.9 to 11.0 by axis. Of the structures in PBEsol, 96 began from random places, at charges of +2, +1, 0 and −1, and one of these came to no usable end. An earlier best structure at each such charge was also relaxed further in PBEsol, towards a tolerance of 0.2 meV. Where PBEsol left other forms near the best there, the lowest few were relaxed in r²SCAN too. Last, seven in PBEsol began from the best structure of a nearby charge. That stage, with its finds carried to nearby charges, lowered the first supercell's own state by 0.08 eV at −1. Since the first supercell's size can decide between close structures, three more of them, at charges of +1 and 0, were relaxed in r²SCAN in a larger one too. No clearly lower state came of that.", "Only its likeliest places and some random ones were calculated, so a lower one may have been missed.", "A guest that takes a host atom's site, and leaves that atom between the others, can count as this defect too, but the search often misses such forms. The values aren't compared with those of the two as separate defects, which may cost less.", "Every value leaves out spin–orbit coupling, which in r²SCAN narrows the host's gap by 0.05 eV (3%).", "The host was relaxed with its symmetry kept. On a coarser k-mesh that both codes took, VASP's gap with the supercell's PAW files differs from our DFT code's in HSE06 by +0.003 eV (+0.1%), and in DD-RSH-CAM by +0.011 eV (+0.5%).", "DD-RSH-CAM's share of exact exchange comes from the electronic permittivity in r²SCAN, and wasn't made self-consistent. Fitted to the screening in the random-phase approximation on r²SCAN's bands, its inverse range is 1.22 Å⁻¹.", "The search can still miss a lower structure. In 91 settled defects of a random sample, twelve further random starting structures at each charge that they held lowered the least energy at some Fermi level by over 0.1 eV in 11, in r²SCAN's first supercell. The median of those falls was 0.4 eV (17% of the gap), and the largest 1.9 eV. Counting unstable charges too, 27 of 424 states fell by over 0.1 eV. This record's search had one more round than was tested there, and how often that still misses a structure wasn't measured.", "At a charge of −1, the search's last stage replaced its earlier state, for a gain of under 0.5 eV. That earlier state could still be the lower in a larger supercell or a hybrid.", "To scale any error here, 0.1 eV is 4.4% of this crystal's gap in HSE06. The tests and other runs of ours that the methods' notes cite mostly used earlier builds of the programs."], "on r²SCAN": ["Aligned by the mean electrostatic potential, HSE06's valence-band top lies 0.27 eV below r²SCAN's, and its conduction-band bottom 0.08 eV above r²SCAN's, whose gap is 1.92 eV with the supercell's settings. Unless it is said below, a deep level stays put while those edges move, so its depth changes by that edge's shift.", "With r²SCAN, VASP also relaxed the states that are stable or nearly so in a larger supercell, of 96 atoms whose images lie 13.9 Å apart, and corrected them likewise. That changed their energies by +0.01 eV at +2, −0.01 eV at +1, +0.04 eV at 0 and −0.01 eV at −1. The results include those changes, while the structures and the relaxation that follows a capture are the first cell's. Any other charge takes the change of the nearest one that was repeated. Counting from the valence-band top, the first cell alone gave (+2/+1) at 0.35 eV; (+1/0) at 1.48 eV; (0/−1) at 1.92 eV.", "At a charge of +2, with three unpaired electrons and 82% of the atoms' spin on one Co, it has 4 P at 2.36 Å. At a charge of +1, with two unpaired electrons and 93% of the atoms' spin on one Co, it has 4 P at 2.31 to 2.73 Å, 2 Al at 2.69 Å and 1 In at 2.69 Å. At a charge of 0, with one unpaired electron and 89% of the atoms' spin on one Co, it has 3 P at 2.27 Å, 2 Al at 2.55 Å and 1 In at 2.58 Å. At a charge of −1, it has 3 P at 2.23 to 2.27 Å, 2 Al at 2.46 to 2.49 Å and 1 In at 2.52 Å.", "These energies put the crystal 14 meV per atom above its competing phases of other formulas, which is within the functional's error, so it is taken as level with them, which narrows the chemical potentials' range or fixes them. From its element at 0 K, whatever else that would form, it costs 0.34 eV less.", "At a charge of 0 the defect can capture a hole from the valence-band top, which frees 1.53 eV. The atoms then move, by 2.5 amu^½ Å in mass-weighted distance, and give 0.23 eV to phonons, so the emission peaks at 1.30 eV. Of that relaxation, 0.06 eV is the correction for the cell's size, mostly for the ions' polarisation beyond it. The motion and its forces are only those within the cell. By the forces that set off that motion, the phonons' mean energy is 31 meV, and so the Huang–Rhys factor is 7.4. That makes the band 0.20 eV wide at half its height in the cold, and 0.27 eV at 300 K. The two states' parabolas cross 1.9 eV up, which is the classical barrier to capture without light. Any error in HSE06's gap passes into these energies. Stiff modes rule the phonons' mean energy, so the Huang–Rhys factor is a lower bound. This isn't the light of a transition within Co's own d or f shells, which wasn't calculated. In our tests of an earlier version of this method in GaN, emission peaks were 0.15 to 0.9 eV too low, or 4 to 26% of its gap.", "Where Co has a partly filled d or f shell, its levels are less sure, since r²SCAN misplaces such a shell.", "At a charge of +3, where it isn't stable, the last carriers may be the band's own, which only so small a cell holds near the defect. The size correction reaches 1.6 eV in the first supercell, so the energy at a charge of +3 is less sure.", "The chemical potentials rest on energies at 0 K in r²SCAN, by our DFT code, of the elements, the host and any competing phases, each relaxed within its symmetry and searched for lower magnetic states in small cells. Those phases were picked from lists of known and predicted crystals by earlier calculations and learned potentials' estimates, so one may have been missed. Unmeasured cells that seem to be only the host with a little of the guest weren't counted.", "Only the nearest neighbours are listed, so longer bonds may be left out."], "on HSE06": ["Our DFT code then relaxed the perfect cell and five of the defect's structures in HSE06, on the same lattice. The perfect cell's atoms hardly moved. The valence-band top and the gap of 2.27 eV are HSE06's by our DFT code for the crystal's own cell, whose atoms were relaxed likewise, but on a k-mesh and with its symmetry kept. That hardly changed the gap.", "At each structure's end our DFT code searched for a lower electronic state, with the net spin free. The atoms were held in that search, so it can miss a state that is lower only once they have moved. For the states that count it found none more than 0.03 eV lower.", "With r²SCAN, VASP also relaxed the states that are stable or nearly so in a larger supercell, of 96 atoms whose images lie 13.9 Å apart, and corrected them likewise. That changed their energies by +0.01 eV at +2, −0.01 eV at +1, +0.04 eV at 0 and −0.01 eV at −1. HSE06 wasn't run in that cell, and its energies at those charges are given the same changes. Any other charge takes the change of the nearest one that was repeated.", "As the Fermi level rises through the gap, the defect's charge goes from +2 to +1, then 0. (+2/+1) lies 0.34 eV above the valence-band top and 1.92 eV below the conduction-band bottom. (+1/0) lies 1.90 eV above the valence-band top and 0.37 eV below the conduction-band bottom. No negative state was found to be stable in the gap (though the crossing (0/−1) lies only 0.12 eV inside the conduction band).", "Counting from the valence-band top, the study from r²SCAN's energies, in the same gap, has (+2/+1) at 0.34 eV; (+1/0) at 1.53 eV; (0/−1) at 1.88 eV.", "At a charge of +2, with three unpaired electrons and 78% of the atoms' spin on one Co, it has 4 P at 2.38 Å. At a charge of +1, with two unpaired electrons and 91% of the atoms' spin on one Co, it has 4 P at 2.33 to 2.73 Å, 2 Al at 2.70 Å and 1 In at 2.70 Å. At a charge of 0, with one unpaired electron and 90% of the atoms' spin on one Co, it has 3 P at 2.29 Å, 2 Al at 2.54 Å and 1 In at 2.58 Å.", "The defect's own relaxation in HSE06 gained 0.05 eV at +3, 0.02 eV at +2, 0.02 eV at +1, 0.03 eV at 0 and 0.01 eV at −1.", "At a charge of 0 the defect can capture a hole from the valence-band top, which frees 1.90 eV. The atoms then move, by 2.6 amu^½ Å in mass-weighted distance, and give 0.29 eV to phonons, so the emission peaks at 1.61 eV. Of that relaxation, 0.06 eV is the correction for the cell's size, mostly for the ions' polarisation beyond it. The motion and its forces are only those within the cell. By the forces that set off that motion, the phonons' mean energy is 30 meV, and so the Huang–Rhys factor is 9.5. That makes the band 0.22 eV wide at half its height in the cold, and 0.30 eV at 300 K. The two states' parabolas cross 2.3 eV up, which is the classical barrier to capture without light. Any error in HSE06's gap passes into these energies. Stiff modes rule the phonons' mean energy, so the Huang–Rhys factor is a lower bound. This isn't the light of a transition within Co's own d or f shells, which wasn't calculated. This hybrid's light, as it's calculated here, wasn't checked against measurement.", "Where Co has a partly filled d or f shell, its levels are less sure, since its starting structures and spins come from semilocal functionals, and a hybrid too can misplace such a shell.", "Only the nearest neighbours are listed, so longer bonds may be left out."], "on DD-RSH-CAM": ["Our DFT code then relaxed the perfect cell and seven of the defect's structures in DD-RSH-CAM, on the same lattice. The perfect cell's atoms moved by up to 0.01 Å, which gained 0.00 eV, and the defect's structures were given the same moves beforehand. The valence-band top and the gap of 2.38 eV are DD-RSH-CAM's by our DFT code for the crystal's own cell, whose atoms were relaxed likewise, but on a k-mesh and with its symmetry kept. That hardly changed the gap. DD-RSH-CAM's share of exact exchange falls from 100% at short range to 12% at long range, which is the inverse of the crystal's electronic permittivity, and is half way between at 0.4 Å.", "At each structure's end our DFT code searched for a lower electronic state, with the net spin free. The atoms were held in that search, so it can miss a state that is lower only once they have moved. At a charge of −1 it found a state 1.87 eV lower, with a net moment of 2.0 μB, which isn't counted, since a carrier is in a band or a wide orbital there, which gains too much by exchange with itself in so small a cell.", "At a charge of 0 the defect was also relaxed from the structure and spin that it has in HSE06, which gave no clearly lower state that it holds tightly. At a charge of −1 the defect was also relaxed from the structure and spin that it has in HSE06, which gave no clearly lower state that it holds tightly.", "With r²SCAN, VASP also relaxed the states that are stable or nearly so in a larger supercell, of 96 atoms whose images lie 13.9 Å apart, and corrected them likewise. That changed their energies by +0.01 eV at +2, −0.01 eV at +1, +0.04 eV at 0 and −0.01 eV at −1. DD-RSH-CAM wasn't run in that cell, and its energies at those charges are given the same changes. Any other charge takes the change of the nearest one that was repeated.", "Its levels in DD-RSH-CAM aren't settled, since at a charge of 0 a carrier has a wide orbital, which in so small a cell gains up to 0.2 eV too much by exchange with itself.", "Counting from the valence-band top, the study from r²SCAN's energies, in HSE06's gap of 2.3 eV, has (+2/+1) at 0.34 eV; (+1/0) at 1.53 eV; (0/−1) at 1.88 eV. That puts (+2/+1) 1.93 eV, (+1/0) 0.73 eV and (0/−1) 0.39 eV below HSE06's conduction-band bottom.", "These further numbers aren't settled. By DD-RSH-CAM's own states, at +3, +2, +1, 0 and −1, (+2/+1) lies 1.13 eV below the conduction-band bottom, and (+1/0) lies 0.22 eV below the conduction-band bottom. The energy of so spread an electron depends on the cell. At its one k-point, the perfect crystal's lowest empty level lies 0.29 eV above the conduction-band bottom, and the electron gains up to 0.21 eV by exchange with itself."]}, "run_times": ["HSE06 single point, with a search for lower states, in our DFT code, 2 runs (48 to 49 atoms): 112 to 499 s each on 8 vCPUs (AMD EPYC, Intel Xeon).", "HSE06 relaxation, with a search for lower states, in our DFT code, 6 runs (48 to 49 atoms): 157 to 1,084 s each on 8 vCPUs (Intel Xeon).", "HSE06 band edges of the host in our DFT code, 2 runs (4 atoms): 9 to 10 s each on 16 vCPUs (Intel Xeon).", "HSE06 relaxation of the host's own cell in our DFT code (4 atoms): 10 s on 8 vCPUs (Intel Xeon).", "DD-RSH-CAM single point, with a search for lower states, in our DFT code (48 atoms): 168 s on 8 vCPUs (AMD EPYC).", "DD-RSH-CAM relaxation, with a search for lower states, in our DFT code, 9 runs (48 to 49 atoms): 78 to 11,604 s each on 8 vCPUs (AMD EPYC, Intel Xeon).", "DD-RSH-CAM band edges of the host in our DFT code, 2 runs (4 atoms): 7 to 12 s each on 16 vCPUs (AMD EPYC, Intel Xeon).", "DD-RSH-CAM relaxation of the host's own cell in our DFT code (4 atoms): 28 s on 8 vCPUs (Intel Xeon).", "HSE06 single point of a reference in our DFT code (2 atoms): 239 s on 8 vCPUs (AMD EPYC).", "r²SCAN single point, with a search for lower states, in our DFT code, 5 runs (48 to 49 atoms): 45 to 157 s each on 8 vCPUs (AMD EPYC, Intel Xeon).", "r²SCAN single point of a reference in our DFT code (2 atoms): 28 s on 8 vCPUs (AMD EPYC).", "G₀W₀ of the host in our DFT code (4 atoms): 9 s on 16 vCPUs (AMD EPYC).", "G₀W₀ of a doped supercell in our DFT code (49 atoms): 39 s on 16 vCPUs (AMD EPYC)."]}